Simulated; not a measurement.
{"formula": "Ba5Mn3O12F", "space_group": "P6_3/m", "property": "electric field gradients and quadrupole couplings", "method": {"name": "r²SCAN+U (U = 1.7 eV on Mn)", "program": "dft", "known_error": "In our tests on 74 crystals, none a known magnet or with a U, 83 quadrupole couplings lay typically 10% from the measured ones, but small ones can be far off, and in four salts with nearly degenerate d orbitals Fe's Mössbauer splittings were mostly 1.6 to 3 times too large."}, "notes": ["The gradients are for atoms at rest. Vzz is the tensor's principal value of largest size. A coupling is the size of eQVzz/h, for the isotope's tabulated quadrupole moment Q (Stone, IAEA, INDC(NDS)-0833, 2021). A site's number counts its element's sites in the structure's order.", "The gradients are those of the magnetic state, whose order, uneven filling of the orbitals or slight distortion can give a site a gradient or an asymmetry that the structure's symmetry forbids. Where it makes a site's atoms differ, the largest is given. An NQR line leaves out the hyperfine field of that order, which would split it.", "The remaining notes are on the crystal's structure and ground state.", "In our tests on oxides, the gap in r²SCAN with a U missed measured ones by 0.5 eV on average, and was about as often too wide as too narrow.", "r²SCAN+U can choose the wrong magnetic order, or give one to a crystal that really has none."], "caution": "The crystal's structure or ground state is in some doubt; see the notes after the results.", "structure": {"cell": {"a": 10.369, "c": 7.874}, "sites": [["Ba", "4f", "1/3", "2/3", 0.0013], ["Ba", "6h", 0.2566, 0.0166, 0.25], ["Mn", "6h", 0.0335, 0.6325, 0.25], ["O", "6h", 0.1248, 0.5351, 0.25], ["O", "6h", 0.4811, 0.3276, 0.25], ["O", "12i", 0.0919, 0.7449, 0.0781], ["F", "2a", 0, 0, 0.25]], "relaxed_in": "r²SCAN+U (U = 1.7 eV on Mn)", "starting_structure": "a calculated one from the Materials Project"}, "values": {"sites": {"Ba1": {"Vzz_1e21_V_per_m2": -8.55, "asymmetry": 0.01, "isotope": "137Ba", "quadrupole_coupling_size_MHz": 48.8, "highest_NQR_line_MHz": 24.4}, "Ba2": {"Vzz_1e21_V_per_m2": 1.23, "asymmetry": 0.01, "isotope": "137Ba", "quadrupole_coupling_size_MHz": 7.0, "highest_NQR_line_MHz": 3.5}, "Mn": {"Vzz_1e21_V_per_m2": -0.79, "asymmetry": 0.56, "Vzz_axis": "at right angles to c (towards a neighbouring O)", "isotope": "55Mn", "quadrupole_coupling_size_MHz": 6.34, "highest_NQR_line_MHz": 1.8}, "O1": {"Vzz_1e21_V_per_m2": 7.83, "asymmetry": 0.06, "isotope": "17O", "quadrupole_coupling_size_MHz": 4.85, "highest_NQR_line_MHz": 1.45}, "O2": {"Vzz_1e21_V_per_m2": 7.05, "asymmetry": 0.18, "isotope": "17O", "quadrupole_coupling_size_MHz": 4.36, "highest_NQR_line_MHz": 1.3}, "O3": {"Vzz_1e21_V_per_m2": 7.37, "asymmetry": 0.14, "isotope": "17O", "quadrupole_coupling_size_MHz": 4.56, "highest_NQR_line_MHz": 1.36}, "F": {"Vzz_1e21_V_per_m2": -0.193, "asymmetry": 0.0}}}, "ground_state": {"method": "r²SCAN+U", "program": "dft", "energy_above_hull_meV_per_atom": 0, "magnetic_order": "ferrimagnetic", "kind_of_order_is_decided_in_this_method": false}, "notes_on_the_results": {"notes": ["By Löwdin's projections, Mn's d orbitals hold 5.10 electrons, and dxy + dx²−y² − (dxz + dyz)/2 − dz² is +0.04, with z along the axis of Vzz. These counts move charge from anions to cations, so they compare only between sites with like neighbours, and to about 0.03 electron. A positive imbalance makes Vzz more positive, but uneven p orbitals, which aren't counted, often outweigh it.", "The remaining notes are on the crystal's structure and ground state.", "The magnetic order is undecided, since the lowest states are too close to rank with confidence.", "The electrons with a U may settle in several states, and this is the lowest that a search found in this cell."]}, "run_times": {"this_property": ["r²SCAN+U single point with electric field gradients (42 atoms, 80 k-points, spin-polarised): 3.5 min on 16 vCPUs (AMD EPYC).", "r²SCAN+U single point (42 atoms, 80 k-points, spin-polarised): 4.6 min on 16 vCPUs (AMD EPYC).", "Together these used 2.2 vCPU-hours."]}}